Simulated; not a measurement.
{"formula": "La5Si3", "space_group": "I4/mcm", "property": "electric field gradients and quadrupole couplings", "method": {"name": "r²SCAN", "program": "dft", "known_error": "These runs use the DFT code's usual PAW data, as the ground state did."}, "notes": ["The gradients are for atoms at rest. Vzz is the tensor's principal value of largest size. A coupling is the size of eQVzz/h, for the isotope's tabulated quadrupole moment Q (Stone, IAEA, INDC(NDS)-0833, 2021). A site's number counts its element's sites in the structure's order.", "The gradients are those of the magnetic state, whose order, uneven filling of the orbitals or slight distortion can give a site a gradient or an asymmetry that the structure's symmetry forbids. Where it makes a site's atoms differ, the largest is given. An NQR line leaves out the hyperfine field of that order, which would split it.", "The remaining notes are on the crystal's structure and ground state.", "A crystal with this formula and space group has been made, but this one began from another, predicted structure, and needn't have the same arrangement of atoms.", "r²SCAN can give a metal moments that are too large, or that the real one lacks, and can choose the wrong order."], "caution": "Some of these results are doubtful; see the notes after them.", "values": {"sites": {"La1": {"Vzz_1e21_V_per_m2": 26.4, "asymmetry": 0.0, "Vzz_axis": "along c (towards a neighbouring La)", "isotope": "139La", "quadrupole_coupling_size_MHz": 131, "highest_NQR_line_MHz": 28.1}, "La2": {"Vzz_1e21_V_per_m2": -9.49, "asymmetry": 0.32, "Vzz_axis": "at right angles to c (towards a neighbouring Si)", "isotope": "139La", "quadrupole_coupling_size_MHz": 47.3, "highest_NQR_line_MHz": 10.0}, "Si1": {"Vzz_1e21_V_per_m2": 5.44, "asymmetry": 0.0}, "Si2": {"Vzz_1e21_V_per_m2": -2.35, "asymmetry": 0.76}}}, "structure": {"cell": {"a": 12.138, "c": 6.177}, "sites": [["La", "4b", 0, 0.5, 0.25], ["La", "16k", 0.0899, 0.2122, 0], ["Si", "4a", 0, 0, 0.25], ["Si", "8h", 0.1577, 0.6577, 0]], "relaxed_in": "r²SCAN", "starting_structure": "a guess, made by putting other elements into a known structure and scaling its cell"}, "ground_state": {"method": "r²SCAN", "program": "dft", "energy_above_hull_meV_per_atom": 41, "magnetic_order": "antiferromagnetic", "kind_of_order_is_decided_in_this_method": false}, "notes_on_the_results": {"notes": ["At Si1 and Si2, a coarser mesh of k-points may change the gradient by up to a quarter, or by 0.04 × 10²¹ V/m² where it is small.", "The remaining notes are on the crystal's structure and ground state.", "The crystal lies 41 meV per atom above another structure of this formula, a measured one (COD 1531377) in space group I4/mcm too but with its atoms arranged differently.", "The magnetic order is undecided, since the lowest states are too close to rank with confidence."]}, "run_times": {"this_property": ["r²SCAN single point with electric field gradients (32 atoms, 108 k-points, spin-polarised): 4.0 min on 16 vCPUs (Intel Xeon).", "r²SCAN single point with electric field gradients on a coarser k-mesh as a check (32 atoms, 72 k-points, spin-polarised): 9.6 min on 4 vCPUs (Intel Xeon).", "Together these used 1.7 vCPU-hours."]}}